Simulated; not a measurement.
{"formula": "Zr6FeZn5", "space_group": "Immm", "property": "magnetic ground state among collinear orders", "method": {"name": "r²SCAN", "program": "dft", "known_error": "On metals of V to Ni other than oxides and halides in our tests, it told rightly whether a magnet has a net moment or is an antiferromagnet in 82 of 96, made strong magnets' net moments 14% too large on average, and gave moments to 13 of 22 that have no magnetic order. Its competing phases and elements may have used any of our builds. Put on one zero, their energies agreed within 0.13 meV per atom in nine of ten, but about one magnetic run in fifty ended in another state."}, "notes": ["The moments are spins alone, and a site's is that within a sphere whose radius is about 0.4 of its atom's shortest bond.", "A label such as Zr1 counts that element's sites, in the structure's order.", "The polarisation is averaged over about 0.1 eV.", "Moments that are too large can reverse the polarisation's sign, as they do in iron.", "r²SCAN puts the magnetic metals Cr, Fe and Co too low in energy beside many of their compounds, so one that has been made can seem unstable, most of all where that element is among its competing phases.", "In our tests r²SCAN made most magnetic metals' net moments too large, a few by over half. A weak moment can be several times too large, and even a large one may not be real."], "caution": "Some of these results are doubtful; see the notes after them.", "values": {"magnetic_order": "ferrimagnetic", "kind_of_order_is_decided_in_this_method": true, "net_moment_μB_per_formula_unit": 0.32, "magnetisation_T": 0.017, "site_moments_μB": {"Zr1": -0.21, "Zr2": -0.1, "Fe": 1.94}, "spin_polarisation_at_fermi_level_percent": 61, "list_of_orders": [{"order": "parallel spins on Fe", "energy_meV_per_magnetic_atom": 0}, {"order": "spins opposed in none of the Fe–Fe pairs at 4.68 Å, none at 6.60 Å and half at 8.11 Å", "energy_meV_per_magnetic_atom": 8.5}, {"order": "spins opposed in none of the Fe–Fe pairs at 4.68 Å, none at 6.60 Å and all at 8.11 Å", "energy_meV_per_magnetic_atom": 17.4}, {"order": "spins opposed in none of the Fe–Fe pairs at 4.68 Å, all at 6.60 Å and half at 8.11 Å", "energy_meV_per_magnetic_atom": 33}, {"order": "spins opposed in all of the Fe–Fe pairs at 4.68 Å, none at 6.60 Å and half at 8.11 Å", "energy_meV_per_magnetic_atom": 41}]}, "structure": {"cell": {"a": 4.684, "b": 6.605, "c": 14.048}, "sites": [["Zr", "4g", 0, 0.2432, 0], ["Zr", "8l", 0, 0.2541, 0.3368], ["Fe", "2b", 0, 0.5, 0.5], ["Zn", "2c", 0.5, 0.5, 0], ["Zn", "4i", 0, 0, 0.1707], ["Zn", "4j", 0.5, 0, 0.3327]], "relaxed_in": "r²SCAN", "starting_structure": "a calculated one from the Alexandria database"}, "ground_state": {"method": "r²SCAN", "program": "dft", "energy_above_hull_meV_per_atom": 35}, "notes_on_the_results": {"notes": ["By their coarse meshes of k-points, the list's energies can be several meV off.", "The sites' moments are largely cancelled by an opposed spin that is spread over the other atoms and between them.", "This is the lowest state found from 11 collinear starts. The list's distances and energies, per Fe, are from rougher runs with fewer k-points, on the structure relaxed from parallel spins. With the two compared states relaxed and with the full k-points, the best other state of short period whose large spins aren't parallel (spins opposed in none of the pairs at 4.68 Å, none at 6.60 Å and all at 8.11 Å) lies 17.0 meV per Fe higher. An order that turns over less often, as with two layers up and two down, or unevenly, as with one spin in four, lies closer to parallel spins, at +9.4 meV per Fe with the full k-points, but isn't counted as the best other state. The list leaves out further states, from +48 up."]}}